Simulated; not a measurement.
{"formula": "MgMn3Ru3P4", "space_group": "P-6m2", "property": "orbital make-up of the electronic states", "method": {"name": "r²SCAN, with Löwdin's projections of the states", "program": "our DFT code", "known_error": "In our tests on 61 crystals, our DFT code and VASP agreed within 0.05 eV on a centre and 1 point on a share nine times in ten, but another choice of orbitals often changes a share by 10 to 60% of itself, and typically moves a centre by 0.1 eV, or by 0.3 for an early metal's d and 0.7 for a metal's p."}, "notes": ["Our DFT code projects the states on free atoms' orbitals, made orthogonal by Löwdin's method, and our own script averages over energy, so counts and shares are approximate.", "A shell's centre is the mean energy of the middle 80% of its filled states, over all its element's atoms, and its marks are the means around their 10% and 90% points. Its count includes its share of the bonds, so a formally empty shell has one too.", "Energies are from the Fermi level, and states are counted down to −12 eV, or −17 for P 3p. A shell may have gaps between its marks, so its centre is a mean and needn't be a level. Weight in a distant band can pull a mark far out, and the centre too.", "Densities of states are of both spins, and are converged to about 5%, except beside narrow peaks and in dips. Those at the Fermi level are averaged over about 0.1 eV, so beside a steep edge they take in its tail.", "The rest of the states lies in shells that aren't named, such as most elements' outer s, or in no orbital, as between the atoms. Most metals' empty p shells aren't projected on, so their neighbours' counts and shares take in part of that weight.", "The remaining notes are on the crystal's structure and ground state.", "r²SCAN can give a metal moments that are too large, or that the real one lacks, and can choose the wrong order."], "structure": {"cell": {"a": 7.162, "c": 3.35}, "sites": [["Mg", "1a", 0, 0, 0], ["Mn", "3j", 0.5428, 0.4572, 0], ["Ru", "3k", 0.1986, 0.8014, 0.5], ["P", "1c", "1/3", "2/3", 0], ["P", "3k", 0.8237, 0.1763, 0.5]], "relaxed_in": "r²SCAN", "starting_structure": "a calculated one from the Open Quantum Materials Database"}, "values": {"filled_shells": {"Mn 3d": {"electrons_per_atom": 5.7, "centre_eV": -2.83, "lower_mark_eV": -5.2, "upper_mark_eV": -1.0}, "Ru 4d": {"electrons_per_atom": 7.5, "centre_eV": -3.15, "lower_mark_eV": -6.3, "upper_mark_eV": -1.0}, "P 3p": {"electrons_per_atom": 3.8, "centre_eV": -5.11, "lower_mark_eV": -7.2, "upper_mark_eV": -1.9}}, "states_at_the_fermi_level_per_eV_per_atom": 0.51, "mean_states_per_eV_per_atom_in_ranges_from_the_fermi_level": {"−1.5 to 0 eV": 0.55, "−0.3 to 0 eV": 0.4, "0 to 0.3 eV": 0.49, "0 to 1.5 eV": 0.51}, "shares_at_the_fermi_level_percent": {"Ru 4d": 48, "Mn 3d": 25, "P 3p": 20, "the rest": 7}, "states_at_the_fermi_level_per_eV_per_atom_of_its_element": {"Mn 3d": 0.47, "Ru 4d": 0.89, "P 3p": 0.28}}, "ground_state": {"method": "r²SCAN", "program": "our DFT code", "energy_above_hull_meV_per_atom": 21, "magnetic_order": "antiferromagnetic"}, "notes_on_the_results": {"notes": ["Within 1.5 eV of the Fermi level the density of states, per eV and atom and averaged over about 0.1 eV, is highest (0.95) at −1.45 eV. Within 1.5 eV of the Fermi level it is lowest (0.35) at +0.25 eV."]}, "run_times": {"this_property": ["Our DFT code, r²SCAN single point with density of states (22 atoms, 6×6×6 k-mesh, 1,210-point k-mesh for the density of states, spin-polarised): 94 s on 16 vCPUs (AMD EPYC)."]}}